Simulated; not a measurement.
{"property": "capture of carriers at a defect's level", "host": "zinc-blende BAs", "formula": "BAs", "space_group": "F-43m", "defect": "Cr on a site of B", "symbol": "Cr_B", "level": "(0/-1)", "series": ["Capture at the levels of Cr_B in zinc-blende BAs", "Capture at the (0/-1) level of Cr_B in zinc-blende BAs, alone and with a neighbouring defect", "Capture at the (0/-1) level of defects on a site of B in zinc-blende BAs", "Capture at the (0/-1) level of Cr on a cation's site, in several hosts"], "method": "Every value is calculated by DFT, and not measured, in our plane-wave PAW DFT code. Each is under its method's name: the screened hybrid HSE06; DD-r²SCAN, which is r²SCAN with a share of 1/ε∞ = 0.107 of unscreened exact exchange; the middle-range hybrid HISS; or plain r²SCAN, whose gap is too narrow. The cell has 216 sites, on r²SCAN's lattice, with a shifted 2×2×2 k-mesh and smooth cutoffs centred on 390 eV (HSE06 and HISS) and 480 eV (DD-r²SCAN and r²SCAN). The defect's runs and the band edges take large frozen cores for As. Each charge's start came from a search of many sites, shapes and spins in r²SCAN and HSE06. HSE06 relaxed those starts. To find two states that a downhill path joins, one charge's structure is then given the other charge and relaxed. Each method relaxed both states at those spins, and followed each along the line through the minima, with closed shells kept unpolarised. Lower electronic states were searched for at both minima's structures, and not at the other points. The points take a looser SCF tolerance than the default, which moved a test's energy by under 0.2 meV. Where the carrier leaves its orbital on the defect, the difference of the two curves is extended as a straight line. Levels have Kumagai and Oba's correction (Phys. Rev. B 89, 195205), and count from that method's own band edges. The ions beyond the cell are added, as a second vibration that a point charge displaces, to the relaxation energies, Huang–Rhys factors, light, barriers and cross-sections. Cross-sections follow Alkauskas, Yan and Van de Walle (Phys. Rev. B 90, 075202), on each method's anharmonic curves. All take HSE06's electron–phonon coupling with the bands within 26 meV of the edge, uncorrected for the cell's charge, and a point charge's Sommerfeld factor at HSE06's harmonic mean mass. That analysis is by our own code. There is no spin–orbit coupling, dispersion term, vibrational entropy or narrowing of the gap by vibrations.", "lab_check": {"result": "This kind missed most of the marks that were set before it was compared with measurements. Only its levels passed. The figures are HSE06's, mostly for Si, Ge and GaN, and no gate oxide or silicon nitride was checked.", "levels": "Passed in HSE06 and DD-r²SCAN, and missed in the other two. 55 of 57 were found, and missed by 0.13 eV on average (10% of the gap), and by up to 0.67. DD-r²SCAN's missed by 0.13, HISS's by 0.18 and r²SCAN's by 0.28. Differences within a host missed by 0.14 eV, which is 90% of their mean size, though those over 0.2 eV had the right sign in 93% of pairs. The only three in oxides (Ga₂O₃ and ZnO) were all about 0.4 eV too shallow (34 to 71% of their depth). HSE06's gaps of GaN and AlN are 8% too narrow, and the other hybrids' 5 to 16% too wide. Oxides' gaps may be further off.", "relaxation_energies": "Missed. 20 were too large by 0.17 eV on average (53% of the measured mean), as an offset and not a factor, and the other hybrids' were larger still. In GaN about 0.07 eV of that comes from how the measured ones are defined. Changes within a host were good to 28%, and those over 0.1 eV had the right sign in 96% of pairs. Ten phonon energies were 37% too low, largely as they leave out the ions beyond the cell.", "light": "Missed. All 16 energies were too low, by 0.45 eV on average (17%; DD-r²SCAN's missed by 12% and HISS's by 11%) and by up to 1.3 in ZnO, though changes over 0.2 eV within a host all had the right sign. Ten widths in GaN were within 11% on average, but their order was unreliable.", "cross_sections": "Missed badly. 30 of 44 got a value. The 16 that release under three times their relaxation energy were off by a median factor of 10, and by up to 10⁵. The other 14 were off by a median factor of about 6,000, and by up to 10¹⁰ or more, nearly all too low, as were all 7 at attractive centres.", "barriers": "Missed. The cross-sections' own had a value for only 11, which missed by 0.02 eV on average, or as much as their size. Of the 16 classical barriers on the curves, 8 were under 0.1 eV, and the rest were 0.12 to 2.3 eV. So a high barrier or a small cross-section here doesn't show that the real capture is slow."}, "known_error": "A random sample, of 69 levels of 25 defects, was repeated in HSE06 in a cell about twice as large, at one k-point. In gaps over 2 eV the levels moved by 0.3% of the gap on average, the relaxation energies by 1.5% of their mean and the barriers by 5% of theirs. In narrower gaps those were 1.3%, 7% and 27%, the last mostly in a few cases. Cross-sections typically moved under twofold, but at worst by over 10⁵ (in Ge). By the later, fuller set of those repeats, about one in nine distances between the minima, and one in seven Huang–Rhys factors, moved by 10% or more. Searching 26 crossings in all coordinates changed their barriers by about 20% of their mean, and lowered 5 by over 0.1 eV. In a small cell, VASP's HSE06 repeated 172 sums of the two relaxation energies to 0.3% of their mean in the wider gaps, and to 0.5% in the narrower. In one more it ended in another electronic state, and was 55% higher. A barrier that rests on an extended curve is rough. Searching 47 defects again, with three times the random moves, found a state that was over 0.1 eV lower at 5 of their 154 stable charges (3%), all in oxides.", "definitions": "Q is the mass-weighted distance along the straight line from the higher charge's minimum (x = 0) to the lower's (x = 1). A charge's relaxation energy is its energy at the other's structure above its own minimum. Its phonon energy is from the cell's curvature along Q about that minimum, and its Huang–Rhys factor counts the phonons in its relaxation. A barrier on the curves is the least classical energy at which the two states meet, with the carrier at its band's edge. Tunnelling or a crossing off the line can make a real activation energy far lower, and a repulsive centre's field adds to it. Marcus's is (released − λ)²/4λ, for the mean relaxation energy λ, where the two are within twofold. A capture is inverted if it releases more than the final charge's relaxation energy. Light's energies are vertical ones, between the level and that band's edge. They're given where they lie in the gap and both charges keep the carrier on the defect, and don't show that it glows. A width is at half height, for a Gaussian. It takes one vibration along the line for all those in the cell, and so is narrower than they would give wherever soft and stiff ones both take part. A cross-section is for direct capture by many phonons alone, into one final structure, and is the coefficient over √(3kT/m), with the density-of-states mass. It leaves out capture through excited or hydrogen-like states, other vibrations, Auger capture and light, so a real one can be far larger. The carrier is taken to be in its band, though many oxides trap holes by themselves. A host's atom between the sites, with an empty site beside it, has sometimes just swung aside by about 1 Å, with its bonds whole. A small v is a vacancy.", "notes_with_values_in_HSE06_unless_they_name_another_method": ["Some of these results are doubtful; see the notes after them."], "band_gap_eV": {"HSE06": 1.82, "DD-r²SCAN": 1.88, "HISS": 2.15, "r²SCAN": 1.38}, "level_above_valence_band_eV": {"HSE06": 1.12, "DD-r²SCAN": 1.2, "HISS": 1.18, "r²SCAN": 1.04}, "distance_between_the_minima_u½Å": {"HSE06": 2.5, "DD-r²SCAN": 2.4, "HISS": 2.36, "r²SCAN": 2.33}, "longest_move_of_an_atom_Å": {"HSE06": 0.18, "DD-r²SCAN": 0.17, "HISS": 0.17, "r²SCAN": 0.17}, "states": [{"charge": 0, "net_spin_μB": 3, "structure_in_HSE06": "One Cr lies on a 4-fold site of B, with 4 As at 2.30 to 2.35 Å.", "relaxation_energy_eV": {"HSE06": 0.17, "DD-r²SCAN": 0.17, "HISS": 0.17, "r²SCAN": 0.16}, "phonon_energy_meV": {"HSE06": 15, "DD-r²SCAN": 16, "HISS": 16, "r²SCAN": 15}, "Huang_Rhys_factor": {"HSE06": 11.0, "DD-r²SCAN": 11.0, "HISS": 11.0, "r²SCAN": 10.0}}, {"charge": -1, "net_spin_μB": 4, "structure_in_HSE06": "One Cr lies on a 4-fold site of B, with 4 As at 2.32 to 2.35 Å.", "relaxation_energy_eV": {"HSE06": 0.16, "DD-r²SCAN": 0.16, "HISS": 0.17, "r²SCAN": 0.13}, "phonon_energy_meV": {"HSE06": 16, "DD-r²SCAN": 16, "HISS": 17, "r²SCAN": 16}, "Huang_Rhys_factor": {"HSE06": 10.0, "DD-r²SCAN": 9.7, "HISS": 10.0, "r²SCAN": 8.3}}], "electron_capture": {"reaction": "Cr_B(0) + e⁻ → Cr_B(-1)", "centre": "neutral", "energy_released_eV": {"HSE06": 0.7, "DD-r²SCAN": 0.69, "HISS": 0.97, "r²SCAN": 0.34}, "barrier_rests_on_an_extended_curve_in": "HSE06, DD-r²SCAN, HISS and r²SCAN", "barrier_on_the_curves_eV": {"HSE06": 0.5, "DD-r²SCAN": 0.69, "HISS": 1.19, "r²SCAN": "0.1 to 0.3, by where the extension begins"}, "Marcus's_barrier_eV": {"HSE06": 0.44, "DD-r²SCAN": 0.42, "HISS": 0.95, "r²SCAN": 0.07}, "emitted_light_eV": {"HSE06": 0.54, "DD-r²SCAN": 0.53, "HISS": 0.8, "r²SCAN": 0.21}, "its_width_at_0_K_eV": {"DD-r²SCAN": 0.1, "HISS": 0.12}, "absorbed_light_that_frees_the_carrier_eV": {"HSE06": 0.87, "DD-r²SCAN": 0.85, "HISS": 1.14, "r²SCAN": 0.49}, "doubts_on_the_cross_section": "In HSE06 the capture releases over three times its relaxation energy, where one vibration gives far too little, and other routes usually take over.", "direct_multiphonon_cross_section_at_300_K_cm²": {"HSE06": 5.4e-21, "DD-r²SCAN": 6.5e-23, "HISS": "under 1e-24"}, "in_HSE06": {"coupling_eV_per_u½Å": 0.015, "coupling_taken_at": "Cr_B(-1)", "Sommerfeld_factor_at_300_K": 1.0, "coefficient_at_300_K_cm³_per_s": 1.1e-13, "cross_section_cm²": {"150 K": 2.2e-24, "450 K": 3.1e-19}, "its_activation_energy_near_300_K_eV": 0.28}}, "hole_capture": {"reaction": "Cr_B(-1) + h⁺ → Cr_B(0)", "centre": "attractive", "energy_released_eV": {"HSE06": 1.12, "DD-r²SCAN": 1.2, "HISS": 1.18, "r²SCAN": 1.04}, "barrier_rests_on_an_extended_curve_in": "HSE06, DD-r²SCAN, HISS and r²SCAN", "barrier_on_the_curves_eV": {"HSE06": 1.72, "DD-r²SCAN": 2.0, "HISS": 1.93, "r²SCAN": "1.6 to over 2.5, by where the extension begins"}, "Marcus's_barrier_eV": {"HSE06": 1.4, "DD-r²SCAN": 1.65, "HISS": 1.5, "r²SCAN": 1.4}, "emitted_light_eV": {"HSE06": 0.95, "DD-r²SCAN": 1.03, "HISS": 1.01, "r²SCAN": 0.88}, "its_width_at_0_K_eV": {"HSE06": 0.12, "DD-r²SCAN": 0.12, "HISS": 0.12}, "absorbed_light_that_frees_the_carrier_eV": {"HSE06": 1.28, "DD-r²SCAN": 1.35, "HISS": 1.35, "r²SCAN": 1.17}, "doubts_on_the_cross_section": "In HSE06 the capture releases over three times its relaxation energy, where one vibration gives far too little, and other routes usually take over. The coupling was taken at a minimum beyond the stretch over which the curves follow one orbital, so it may be another orbital's. An attractive centre often captures much faster through its hydrogen-like states.", "direct_multiphonon_cross_section_at_300_K_cm²": {"HSE06": "under 1e-24", "DD-r²SCAN": "under 1e-24", "HISS": "under 1e-24"}, "in_HSE06": {"coupling_eV_per_u½Å": 0.0088, "coupling_taken_at": "Cr_B(0)", "Sommerfeld_factor_at_300_K": 8.2}}, "agreement_between_methods": {"the_level_lies": {"in the gap's upper half": "HSE06, DD-r²SCAN, HISS and r²SCAN"}, "the_lower_barrier_on_the_curves_is": {"the electron's": "HSE06, DD-r²SCAN and HISS"}, "the_electron's_capture_is": {"inverted": "HSE06, DD-r²SCAN, HISS and r²SCAN"}, "the_hole's_capture_is": {"inverted": "HSE06, DD-r²SCAN, HISS and r²SCAN"}, "range_of_λ_among_the_hybrids_as_percent_of_its_mean": 4}, "atoms_in_HSE06": {"orbital_that_takes_the_carrier": "By Löwdin's projections at x = 0.5 and one k-point, which can make like atoms differ, it has 40% on Cr1 (mostly d), 20% on As4 (mostly p) and 7% on As2 (mostly p), and 4% on the half of the atoms that is furthest from the defect.", "bonds_and_near_distances_that_change_most_Å_from_0_to_-1": ["B1–As2 2.067 → 2.031", "B2–As1 2.066 → 2.030", "As4–Cr1 2.346 → 2.316", "As5–B3 2.063 → 2.038", "As6–B4 2.063 → 2.037", "B3–As4 2.055 → 2.031"], "columns": "atom | place at x = 0, in Å from the defect's middle | move to x = 1, in Å | moments at x = 0 and 1, in μB", "nearest_atoms": ["Cr1 | 0.00 0.00 0.00 | -0.10 0.10 -0.10 | 3.02 3.41", "As1 | 1.43 -1.10 -1.43 | -0.01 -0.04 0.09 | 0.02 0.08", "As2 | -1.43 -1.10 1.43 | 0.09 -0.04 -0.01 | 0.02 0.08", "As3 | 1.28 1.50 1.28 | -0.02 -0.04 -0.02 | -0.03 0.02", "As4 | -1.28 1.50 -1.27 | -0.06 0.12 -0.06 | -0.03 0.08", "B1 | -0.02 -2.22 2.44 | 0.01 -0.04 0.03 | 0.00 0.02", "B2 | 2.44 -2.22 -0.02 | 0.02 -0.04 0.01 | 0.00 0.02", "B3 | 0.01 2.62 -2.42 | -0.02 0.05 -0.04 | 0.01 0.02", "B4 | -2.42 2.62 0.01 | -0.04 0.05 -0.02 | 0.01 0.02", "As5 | -1.19 3.81 -3.61 | 0.00 0.03 -0.03 | -0.01 0.01", "As6 | -3.61 3.81 -1.19 | -0.03 0.03 0.00 | -0.01 0.01"]}, "curves_in_HSE06": {"columns": "x | Q in u½Å | the cell's energy in eV above its own minimum, of Cr_B(0) | of Cr_B(-1). Brackets mark a point that the curve leaves out, as one charge's electrons are changing their state there or before it, and a dash one that wasn't obtained.", "points": ["-3.63 | -9.06 | 2.608 | –", "-2.75 | -6.85 | 1.424 | –", "-1.86 | -4.63 | 0.619 | –", "-0.91 | -2.26 | 0.142 | (0.300)", "0.00 | 0.00 | 0.000 | (0.157)", "0.25 | 0.62 | 0.011 | 0.093", "0.50 | 1.25 | 0.042 | 0.043", "0.75 | 1.87 | 0.096 | 0.011", "1.00 | 2.50 | 0.170 | 0.000", "1.90 | 4.73 | (0.217) | 0.159", "2.71 | 6.77 | – | 0.623", "3.52 | 8.77 | – | 1.412", "4.35 | 10.86 | – | 2.602"]}, "host_crystal": {"primitive_cell_Å": ["2.3922 -2.3922 0.0000", "-2.3922 0.0000 -2.3922", "2.3922 2.3922 0.0000"], "supercell_matrix": [[-3, 0, 3], [-3, 0, -3], [-3, -6, -3]], "nearest_image_Å": 14.4, "means_over_directions_in_r²SCAN": {"optical_permittivity": 9.33, "static_permittivity": 9.39, "mean_longitudinal_optical_phonon_meV": 87}, "masses_of_one_band_and_valley_in_HSE06": {"electron": {"density_of_states": 0.35, "harmonic_mean": 0.28}, "hole": {"density_of_states": 0.47, "harmonic_mean": 0.22}}}, "notes_on_the_results": {"notes_with_values_in_HSE06_unless_they_name_another_method": ["In HSE06 and r²SCAN the carrier changes its orbital on the defect between the minima. The curves keep to one orbital, so barriers beyond that change are less sure.", "In r²SCAN the range of the electron's barrier includes an extension from a point at which two orbitals seem to mix, which tends to be too high.", "In r²SCAN the range of the hole's barrier includes an extension from a point at which two orbitals seem to mix, which tends to be too high."]}, "run_times": ["HSE06 relaxation and search for lower electronic states in our DFT code, 3 runs (216 atoms): 72 to 79 s each on one H100.", "HSE06 in our DFT code: both charges' relaxations, the points of both curves, and the searches for lower electronic states (216 atoms): 670 s on one H100.", "HSE06 relaxation of the perfect supercell, and band edges in the primitive cell, in our DFT code (216 atoms): 15 s on one H100.", "HSE06 electron–phonon couplings with the band edges in our DFT code (216 atoms): 320 s on one H100.", "DD-r²SCAN in our DFT code: both charges' relaxations, the points of both curves, and the searches for lower electronic states (216 atoms): 934 s on one H100.", "DD-r²SCAN relaxation of the perfect supercell, and band edges in the primitive cell, in our DFT code (216 atoms): 16 s on one H100.", "HISS in our DFT code: both charges' relaxations, the points of both curves, and the searches for lower electronic states (216 atoms): 817 s on one H100.", "HISS relaxation of the perfect supercell, and band edges in the primitive cell, in our DFT code (216 atoms): 24 s on one H100.", "r²SCAN in our DFT code: both charges' relaxations, the points of both curves, and the searches for lower electronic states (216 atoms): 3,979 s on 32 vCPUs (AMD EPYC 9755).", "r²SCAN relaxation of the perfect supercell, and band edges in the primitive cell, in our DFT code (216 atoms): 63 s on 32 vCPUs (AMD EPYC 9755)."]}